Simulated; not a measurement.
{"material": "amorphous SiO₂/largely crystalline HfO₂ with an oxide layer of 75% V and 25% Dy", "family": "dipole layers between amorphous silica and largely crystalline hafnia", "design": {"dopant": "V", "codopant": "Dy", "share": 25}, "added_cations_1e14_per_cm2": {"Dy": 1.81, "V": 5.44}, "method": "Learned potentials made this structure. NEP89 quenched the two films, and PET-MAD relaxed them, and then, with every mass set to 25 u, melted the middle of the stack at 5000 K, held it at 3200 K for 4.5 ps, cooled it to 1400 K in 9 ps and then to 100 K, and relaxed it. r²SCAN in our DFT code at 500 eV (PAW, Γ point, dipole correction) then relaxed it for up to 12 steps, towards 0.12 eV/Å. Atoms tagged 0 stayed where the potentials put them, and those tagged 2 moved as one body. The undoped stacks' and crystalline oxides' values were calculated beforehand in our DFT code, with the same PAW files. A threshold shift is the vacuum step of a blank, which is the same stack with a layer of HfO₂, less this stack's. The learned potential is poor for open 4f shells, so it melted Y in place of Dy, and only the DFT relaxation tells the two apart. There Dy is trivalent, with its 4f electrons held in the core, so their levels are left out of the gap.", "check_against_measurements": "This method missed its check: for six elements, differences between mean shifts were 0.32 V off, where 0.25 was allowed and predicting no change gives 0.44. That supports a large change's direction, and not its size. The other quantities are unchecked. Measured with Dy alone, in other stacks: about −0.25 V from a 1 nm cap, of which an unknown share reached the interface (Van Elshocht et al., Journal of Vacuum Science and Technology B 27, 209, 2009). No measured shift was compared for V.", "limits": "There is no silicon channel, gate metal or fixed charge, and the layer was put at the interface by hand. The potentials have no explicit long-range electrostatics. PET-MAD's energies favour large dipoles more than r²SCAN's do, so it probably exaggerates differences between layers. The slab's free faces can set its gap. The melt's height is fixed by an assumed volume for each oxide, which the added thickness mostly repeats.", "note": "This is one small glass. Its step scatters from glass to glass by 0.6 to 1.2 V, depending on the layer, so only the mean of many is a prediction. A state's shares are as our DFT code divides it among the atoms, and another division would give other shares.", "caution": "Some of these results are doubtful; see the notes after them.", "zero_of_the_shifts": "The blank only adds HfO₂ to HfO₂, which should shift nothing, yet its vacuum step lies 0.26 ± 0.05 V from that of the stack with no layer, for an unknown cause. So the zero of these shifts is unsure by about that much, and those from the blank were mostly more negative than the measured ones. This layer's mean shift is negative from the blank and positive from the stack with no layer, so the calculation doesn't show which way it moves a threshold.", "threshold_shift_of_all_cells_V": {"mean": -0.246, "standard_error": 0.07, "cells": 124, "mean_from_the_stack_with_no_layer": 0.017}, "r2SCAN": {"vacuum_step_hafnia_less_silica_eV": -1.23, "slab_gap_eV": 2.288, "highest_filled_state_shares": {"Si": 0.0, "O": 0.95, "Hf": 0.04, "V": 0.0, "Dy": 0.0}, "lowest_empty_state_shares": {"Si": 0.0, "O": 0.26, "Hf": 0.03, "V": 0.71, "Dy": 0.0}, "threshold_shift_V": -0.278, "largest_force_left_eV_per_angstrom": 0.107, "dopants": {"Dy": {"effective_coordination_number": 5.63, "oxygen_bond_angstrom": 2.274, "share_of_its_oxygens_on_Si": 0.25, "share_of_its_oxygens_on_Hf": 0.25}, "V": {"effective_coordination_number": 3.86, "oxygen_bond_angstrom": 1.709, "share_of_its_oxygens_on_Si": 0.05, "share_of_its_oxygens_on_Hf": 0.64}}, "Si_O_Si_bridges": 46, "oxygens_on_one_Si": 4, "O_O_bonds": 0}, "structure_from_the_learned_potentials": {"cell_angstrom": [10.5, 10.5, 30.0], "elements": "Si O O O O O O Si O Si O O Si O Si Si O O O O O O O Si O Si Si Si O Si O O Si O Si O O O Si Si O O O O O O Si Si O O O O O O Si Si O O O O O Si Si O O O O Si O Si O Si O Hf Hf O Hf Hf Hf O O Hf Hf O O Hf Hf O Hf O O O O O O O Hf O Hf Hf O O O Hf O O O O O O Hf O O Hf O O O Hf O O O Hf O O O Hf O Hf O O O O O O O Hf Hf O Hf Hf O O O O O V O V O O O O Dy V Dy O O O O O V O O O O V O O V O", "tags": "00010101010100010110011010101001110000010110100111100011001011001011111012222121222122121121212221111221221122111111122222211221112121211221211111111111111111111111111111", "positions_angstrom": [[4.192, 7.309, 6.34], [10.113, 2.678, 7.016], [5.676, 0.878, 5.218], [6.591, 5.765, 12.698], [7.445, 2.252, 6.724], [5.736, 0.023, 15.521], [2.158, 2.069, 6.495], [4.048, 8.425, 13.292], [2.629, 6.923, 6.113], [1.251, 2.509, 12.653], [1.363, 6.406, 8.441], [2.586, 5.596, 10.634], [7.486, 5.762, 8.675], [6.693, 7.176, 8.562], [5.198, 10.013, 6.038], [8.357, 0.276, 9.902], [8.448, 8.192, 6.474], [7.69, 5.467, 10.261], [7.515, 7.882, 11.531], [10.499, 6.681, 6.073], [5.989, 3.708, 5.351], [3.878, 3.345, 9.923], [1.129, 7.852, 10.521], [3.377, 1.341, 7.291], [0.39, 9.266, 12.702], [1.363, 6.176, 6.813], [9.863, 0.023, 12.581], [5.959, 2.256, 6.101], [5.547, 9.118, 12.778], [1.162, 3.162, 7.177], [6.44, 9.789, 7.059], [9.058, 5.879, 12.55], [1.296, 6.322, 10.002], [9.543, 0.243, 10.982], [8.837, 1.728, 7.321], [5.156, 6.067, 5.981], [8.263, 9.516, 8.877], [6.666, 4.734, 7.721], [5.213, 7.354, 9.178], [0.087, 5.452, 12.238], [4.788, 8.552, 5.434], [2.909, 6.649, 15.67], [4.939, 5.888, 9.851], [4.737, 2.256, 7.201], [4.512, 2.461, 16.006], [1.644, 3.34, 8.732], [6.424, 5.077, 6.127], [6.36, 9.044, 11.311], [6.984, 10.47, 10.816], [0.145, 1.389, 13.026], [0.565, 3.997, 12.766], [8.926, 6.031, 7.991], [8.643, 1.626, 8.929], [3.774, 10.405, 6.707], [5.118, 5.442, 13.248], [7.731, 6.241, 11.701], [4.245, 7.67, 7.938], [7.83, 5.786, 5.626], [5.23, 8.54, 10.262], [1.404, 4.589, 6.49], [1.027, 6.676, 12.815], [1.354, 8.137, 12.104], [8.938, 6.659, 6.481], [8.978, 0.225, 6.709], [8.575, 10.176, 13.47], [2.813, 1.052, 8.788], [0.092, 5.434, 10.605], [2.544, 2.421, 9.718], [1.836, 2.184, 11.151], [3.984, 4.814, 10.616], [2.144, 3.841, 16.121], [8.029, 9.513, 7.267], [7.279, 1.812, 19.931], [9.534, 1.571, 24.355], [4.286, 9.404, 23.254], [0.787, 7.965, 24.778], [6.035, 1.569, 24.355], [2.465, 5.434, 20.666], [9.534, 6.82, 24.354], [4.374, 9.668, 21.01], [2.536, 8.288, 22.961], [7.784, 9.407, 23.257], [2.535, 6.817, 24.351], [2.883, 7.33, 20.241], [0.782, 5.524, 24.72], [0.785, 4.154, 23.252], [9.429, 5.113, 20.61], [7.78, 5.527, 24.727], [2.907, 0.767, 20.424], [0.469, 9.567, 21.003], [7.786, 2.719, 24.781], [1.039, 1.482, 20.691], [6.035, 3.04, 22.966], [9.363, 0.55, 18.683], [7.786, 7.968, 24.782], [4.284, 7.965, 24.78], [7.784, 4.157, 23.255], [5.225, 4.717, 14.669], [8.483, 2.973, 18.355], [5.899, 3.436, 20.39], [7.969, 9.99, 21.172], [2.535, 3.037, 22.96], [4.283, 2.716, 24.78], [6.222, 0.222, 20.536], [7.78, 0.278, 24.73], [9.523, 0.318, 22.77], [0.464, 6.538, 20.455], [7.753, 4.607, 16.182], [0.787, 2.716, 24.779], [2.53, 0.313, 22.769], [1.653, 5.676, 16.946], [8.988, 4.904, 18.682], [9.66, 8.425, 18.61], [1.024, 2.948, 19.153], [0.15, 9.778, 16.528], [5.439, 6.571, 19.688], [1.964, 4.798, 18.764], [0.786, 9.404, 23.253], [9.534, 8.292, 22.966], [6.03, 0.317, 22.77], [0.782, 0.275, 24.722], [4.285, 4.155, 23.253], [2.532, 5.563, 22.768], [4.764, 1.723, 20.732], [1.586, 7.555, 17.738], [6.035, 6.817, 24.354], [6.029, 5.566, 22.768], [4.318, 8.407, 19.396], [2.739, 2.02, 18.933], [4.779, 5.536, 17.182], [4.285, 0.274, 24.725], [8.429, 7.196, 15.404], [6.036, 8.29, 22.966], [10.314, 2.795, 17.613], [9.523, 5.567, 22.769], [5.806, 3.924, 16.445], [9.613, 0.746, 20.752], [9.535, 3.041, 22.966], [2.535, 1.568, 24.352], [1.012, 8.208, 19.611], [4.285, 5.523, 24.724], [6.411, 8.844, 19.506], [7.615, 4.222, 21.163], [0.874, 4.194, 21.086], [10.275, 5.746, 16.461], [6.423, 0.484, 16.931], [2.876, 8.675, 12.209], [6.991, 7.197, 19.426], [7.158, 2.066, 16.837], [2.622, 9.684, 19.059], [7.475, 6.874, 17.797], [8.126, 6.796, 20.569], [2.421, 9.361, 16.487], [4.521, 6.937, 16.249], [7.237, 8.991, 14.611], [6.297, 3.816, 18.507], [4.154, 4.36, 21.039], [3.572, 9.035, 14.684], [4.312, 8.282, 17.369], [4.272, 6.822, 13.207], [8.58, 6.054, 16.587], [5.787, 7.379, 15.28], [2.476, 2.436, 13.732], [9.56, 2.804, 20.094], [4.444, 4.486, 12.124], [9.39, 9.724, 17.587], [2.232, 1.057, 16.134], [5.492, 0.258, 18.337], [2.852, 2.44, 15.482], [7.78, 9.751, 16.762]]}, "structure_after_r2SCAN": {"cell_angstrom": [10.5, 10.5, 30.0], "elements": "Si O O O O O O Si O Si O O Si O Si Si O O O O O O O Si O Si Si Si O Si O O Si O Si O O O Si Si O O O O O O Si Si O O O O O O Si Si O O O O O Si Si O O O O Si O Si O Si O Hf Hf O Hf Hf Hf O O Hf Hf O O Hf Hf O Hf O O O O O O O Hf O Hf Hf O O O Hf O O O O O O Hf O O Hf O O O Hf O O O Hf O O O Hf O Hf O O O O O O O Hf Hf O Hf Hf O O O O O V O V O O O O Dy V Dy O O O O O V O O O O V O O V O", "tags": "00010101010100010110011010101001110000010110100111100011001011001011111012222121222122121121212221111221221122111111122222211221112121211221211111111111111111111111111111", "positions_angstrom": [[4.192, 7.309, 6.34], [10.113, 2.678, 7.016], [5.676, 0.878, 5.218], [6.596, 5.793, 12.664], [7.445, 2.252, 6.724], [5.74, 0.306, 15.457], [2.158, 2.069, 6.495], [4.088, 8.554, 13.234], [2.629, 6.923, 6.113], [1.282, 2.601, 12.64], [1.363, 6.406, 8.441], [2.571, 5.608, 10.628], [7.486, 5.762, 8.675], [6.693, 7.176, 8.562], [5.198, 10.013, 6.038], [8.372, 0.288, 9.889], [8.448, 8.192, 6.474], [7.7, 5.481, 10.262], [7.523, 7.918, 11.493], [10.499, 6.681, 6.073], [5.989, 3.708, 5.351], [3.888, 3.365, 9.912], [1.19, 7.921, 10.496], [3.377, 1.341, 7.291], [0.387, 9.332, 12.677], [1.363, 6.176, 6.813], [9.897, 0.114, 12.547], [5.959, 2.256, 6.101], [5.577, 9.234, 12.731], [1.162, 3.162, 7.177], [6.44, 9.789, 7.059], [9.063, 5.94, 12.56], [1.308, 6.38, 9.999], [9.571, 0.28, 10.951], [8.837, 1.728, 7.321], [5.156, 6.067, 5.981], [8.263, 9.516, 8.877], [6.666, 4.734, 7.721], [5.213, 7.354, 9.178], [0.092, 5.537, 12.235], [4.788, 8.552, 5.434], [2.909, 6.874, 15.562], [4.935, 5.9, 9.853], [4.737, 2.256, 7.201], [4.573, 2.694, 16.01], [1.644, 3.34, 8.732], [6.424, 5.077, 6.127], [6.377, 9.08, 11.271], [7.0, 10.506, 10.79], [0.198, 1.461, 13.011], [0.576, 4.077, 12.735], [8.926, 6.031, 7.991], [8.643, 1.626, 8.929], [3.774, 10.405, 6.707], [5.105, 5.556, 13.195], [7.743, 6.283, 11.688], [4.245, 7.67, 7.938], [7.83, 5.786, 5.626], [5.234, 8.554, 10.25], [1.404, 4.589, 6.49], [1.046, 6.763, 12.792], [1.373, 8.224, 12.079], [8.938, 6.659, 6.481], [8.978, 0.225, 6.709], [8.597, 10.328, 13.425], [2.813, 1.052, 8.788], [0.075, 5.544, 10.606], [2.559, 2.432, 9.71], [1.859, 2.235, 11.15], [3.971, 4.833, 10.609], [2.208, 4.093, 16.047], [8.029, 9.513, 7.267], [7.344, 2.196, 19.814], [9.633, 2.002, 24.237], [4.386, 9.835, 23.136], [0.887, 8.396, 24.66], [6.134, 2.0, 24.237], [2.562, 5.814, 20.555], [9.633, 7.251, 24.236], [4.458, 10.049, 20.887], [2.635, 8.719, 22.843], [7.883, 9.838, 23.139], [2.635, 7.248, 24.233], [2.998, 7.686, 20.08], [0.881, 5.956, 24.602], [0.884, 4.585, 23.134], [9.522, 5.493, 20.492], [7.879, 5.958, 24.609], [2.994, 1.124, 20.28], [0.584, 9.959, 20.87], [7.885, 3.15, 24.663], [1.143, 1.869, 20.586], [6.135, 3.471, 22.848], [9.431, 0.934, 18.563], [7.886, 8.4, 24.664], [4.384, 8.397, 24.662], [7.883, 4.588, 23.137], [5.167, 4.93, 14.657], [8.566, 3.322, 18.252], [5.987, 3.819, 20.316], [8.066, 10.391, 21.058], [2.634, 3.468, 22.842], [4.382, 3.147, 24.662], [6.309, 0.612, 20.436], [7.88, 0.709, 24.612], [9.622, 0.749, 22.652], [0.583, 6.914, 20.361], [7.756, 4.929, 16.092], [0.887, 3.147, 24.661], [2.63, 0.744, 22.651], [1.671, 5.952, 16.845], [9.054, 5.27, 18.577], [9.726, 8.812, 18.554], [1.114, 3.308, 19.051], [0.193, 10.091, 16.446], [5.572, 6.956, 19.568], [2.05, 5.144, 18.662], [0.885, 9.835, 23.135], [9.633, 8.723, 22.848], [6.13, 0.748, 22.652], [0.881, 0.706, 24.604], [4.384, 4.586, 23.135], [2.631, 5.994, 22.65], [4.83, 2.105, 20.614], [1.585, 7.848, 17.615], [6.135, 7.248, 24.236], [6.128, 5.997, 22.65], [4.443, 8.774, 19.276], [2.814, 2.366, 18.79], [4.77, 5.827, 17.117], [4.385, 0.706, 24.607], [8.48, 7.512, 15.273], [6.135, 8.722, 22.848], [10.394, 3.171, 17.51], [9.622, 5.998, 22.651], [5.838, 4.212, 16.418], [9.723, 1.116, 20.639], [9.634, 3.473, 22.848], [2.634, 1.999, 24.234], [1.112, 8.567, 19.494], [4.384, 5.955, 24.606], [6.533, 9.222, 19.399], [7.721, 4.613, 21.046], [0.967, 4.571, 20.975], [10.305, 6.021, 16.314], [6.435, 0.818, 16.849], [2.874, 8.818, 12.207], [7.126, 7.582, 19.316], [7.207, 2.384, 16.766], [2.709, 10.017, 18.901], [7.61, 7.251, 17.684], [8.256, 7.193, 20.471], [2.461, 9.593, 16.413], [4.534, 7.191, 16.123], [7.21, 9.262, 14.593], [6.365, 4.198, 18.435], [4.253, 4.761, 20.927], [3.689, 9.155, 14.653], [4.346, 8.531, 17.266], [4.305, 6.956, 13.11], [8.622, 6.366, 16.458], [5.869, 7.55, 15.206], [2.525, 2.597, 13.706], [9.646, 3.163, 19.982], [4.417, 4.551, 12.127], [9.435, 10.079, 17.503], [2.314, 1.289, 16.091], [5.51, 0.574, 18.259], [2.923, 2.678, 15.448], [7.804, 10.103, 16.703]]}, "notes_on_the_results": {"known_limit": "Where our DFT code holds a lanthanide's 4f shell in the core, it uses pslibrary's PAW files with an added f projector. That projector was set by agreement with VASP, so a repeat in VASP isn't wholly independent. "}, "run_times": ["melt and quench of 2 cells with the learned potential PET-MAD, 64 runs (170 atoms): 2,067 to 5,485 s each on 4 vCPUs (AMD EPYC, Intel Xeon).", "r²SCAN relaxation in our DFT code, 127 runs (170 atoms): 118 to 1,572 s each on 16 vCPUs (AMD EPYC, Intel Xeon).", "HSE06 single point in our DFT code, 4 runs (170 atoms): 917 to 1,765 s each on 16 vCPUs (AMD EPYC, Intel Xeon)."]}